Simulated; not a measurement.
{"formula": "ZrSiO4", "space_group": "I4_1/amd", "property": "relaxed structure and ground state", "method": {"name": "revPBE+D3", "program": "dft", "in_general": "The crystal is relaxed with density functional theory in a plane-wave PAW code, using revPBE+D3, with spin. That is revPBE, a GGA functional, with the D3(BJ) correction for dispersion forces. DFT starts from a learned potential's guess (PET-MAD or PET-OMat) where that lies near the starting structure, and from the starting structure too where the guess goes far. A few collinear magnetic orders are tried wherever a moment survives, and the relaxation keeps the starting symmetry unless such an order lowers it. All this is at 0 K, for perfectly ordered crystals, without zero-point energy, spin–orbit coupling or a Hubbard U."}, "values": {"volume_Å3_per_atom": 11.01, "density_g_per_cm3": 4.61, "formation_energy_eV_per_atom": -3.087, "band_gap_eV": 4.72, "least_direct_gap_eV": 4.96, "magnetic_order": "none"}, "structure": {"origin_choice": 2, "cell": {"a": 6.627, "c": 6.013}, "sites": [["Zr", "4a", 0, 0.75, 0.125], ["Si", "4b", 0, 0.25, 0.375], ["O", "16h", 0, 0.065, 0.1956]], "relaxed_in": "revPBE+D3", "starting_structure": "a measured one from the Crystallography Open Database", "before_relaxation": {"space_group": "I4_1/amd", "origin_choice": 2, "cell": {"a": 6.614, "c": 5.985}, "sites": [["Zr", "4a", 0, 0.75, 0.125], ["Si", "4b", 0, 0.25, 0.375], ["O", "16h", 0, 0.0658, 0.1954]]}}, "measured": ["Measured at an unlisted temperature: a = 6.604 Å and c = 5.978 Å (Kolesov et al., European Journal of Mineralogy, 2001; COD 9005518). The relaxed volume is 1.3% larger. In the measured cell, the relaxed fractional coordinates put every atom within 0.01 Å of its measured place.", "The calculation began from the structure of COD 9002555 (Finch et al., American Mineralogist 86, 681, 2001)."], "notes_on_the_results": {"notes": ["Relaxed ZrSiO₄: space group I4_1/amd, 12 atoms in the primitive cell, 11.01 Å³ per atom, 4.61 g/cm³", "Neighbours: Zr has 8 O (4 at 2.13 and 4 at 2.28 Å). Si has 4 O at 1.63 Å [SiO₄ tetrahedron, angles 97 to 116°]. O has 1 Si at 1.63 Å and 2 Zr at 2.13 and 2.28 Å. The shortest Zr–Si distance is 3.01 Å, Zr–Zr 3.64 Å and Si–Si 3.64 Å.", "Formation energy: −3.087 eV per atom, from hcp Zr (space group P6_3/mmc), Si (space group Fd-3m) and O₂ molecules.", "Magnetism: no moments survive from a start with parallel spins.", "Band gap (revPBE+D3): 4.72 eV, indirect, from Γ to a point near k = (0.42, 0.39, 0.45). The least direct gap is 4.96 eV, at Γ. Here k is in the reciprocal axes of the conventional cell."]}, "run_times": {"this_calculation": ["revPBE+D3 single point, 2 runs (12 atoms): 3 s (4×4×4 k-mesh, spin-polarised) and 4 s (7×7×7 k-mesh) on 4 vCPUs (Intel Xeon).", "revPBE+D3 relaxation (12 atoms, 4×4×4 k-mesh, 6 steps): 7 s on 4 vCPUs (Intel Xeon).", "revPBE+D3 single point with band energies, 3 runs (12 atoms, 4×4×4 k-mesh): from 3 s (bands at 27 k-points) to 4 s (bands at 31 k-points) on 4 vCPUs (Intel Xeon), summing to 11 s.", "s-dftd3, D3 dispersion energies at several volumes (12 atoms): 1 s on 4 vCPUs (AMD EPYC).", "Together these used 1.7 vCPU-minutes."]}}